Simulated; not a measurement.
{"formula": "InGaP2", "space_group": "P-4m2", "property": "point defect", "of": {"defect": "C on P's site"}, "method": {"name": "HSE06 supercell at one k-point, with the atoms relaxed from where r²SCAN left them after a search in PBEsol, and corrected for its size, with r²SCAN's changes of energy in a larger supercell of 96 atoms", "program": "VASP 6.6.1, with our DFT code for the band gap and the permittivities, and pydefect 0.10.1 for the correction", "known_error": "Only two deep acceptors' levels were checked, which were 0.06 and 0.13 eV deeper than measured; those tests had no larger supercell and no relaxation in the hybrid."}, "notes": ["Charges from +3 to −1 were calculated, in a supercell of 48 atoms whose images lie 10.6 Å apart. There, at one mean-value k-point, away from Γ, VASP relaxed 25 defect structures with PBEsol, and then, with r²SCAN, the best at each charge that the defect held. A relaxation stops, often at its first step in the second functional, once it is predicted to gain under 4 meV more in the first or 8 meV in the second, and that gain is counted. One that runs out of steps may have up to 50 meV left. The size correction (after Kumagai and Oba) uses a static permittivity of 12.2 to 12.3 by axis.", "Only the nearest neighbours are listed, so longer bonds may be left out.", "A shallow level's depth isn't the hybrid's own, since the model takes its mass and permittivity from the study in r²SCAN.", "The remaining notes are on the crystal's structure and ground state.", "The gap in r²SCAN is typically 20 to 30% too narrow, by our tests."], "caution": "The crystal's structure or ground state is in some doubt; see the notes after the results.", "structure": {"cell": {"a": 4.002, "c": 5.718}, "sites": [["In", "1a", 0, 0, 0], ["Ga", "1c", 0.5, 0.5, 0.5], ["P", "2g", 0, 0.5, 0.2714]], "relaxed_in": "r²SCAN", "starting_structure": "an ordered model of a disordered alloy, made by putting other elements into a structure from the Materials Project or the Crystallography Open Database and relaxing it with the learned potential PET-OMat"}, "values": {"host_band_gap_eV": 1.76, "stable_charges": [0, -1], "transition_levels": [{"charges": "0/-1", "above_valence_band_eV": 0.04, "below_conduction_band_eV": 1.72, "kind": "shallow acceptor"}]}, "ground_state": {"method": "r²SCAN", "program": "our DFT code", "energy_above_hull_meV_per_atom": 29, "magnetic_order": "none"}, "notes_on_the_results": {"notes": ["VASP then relaxed the perfect cell and six of the defect's structures in HSE06, on the same lattice. The perfect cell's atoms moved by up to 0.01 Å, which gained 0.00 eV, and the defect's structures were given the same moves beforehand. The valence-band top is the perfect cell's highest level, moved by r²SCAN's step from its k-point to the true top. The gap of 1.76 eV is HSE06's by our DFT code on r²SCAN's structure, plus the 0.01 eV by which relaxing widened it at the cell's k-point.", "With r²SCAN, VASP also relaxed the states that are stable or nearly so in a larger supercell, of 96 atoms whose images lie 14.0 Å apart, and corrected them likewise. That changed their energies by −0.01 eV at −1. HSE06 wasn't run in that cell, and its energies at those charges are given the same changes.", "As the Fermi level rises through the gap, the defect's charge goes from 0 to −1. (0/−1) is shallow: no deeper state of its hole was found, and a hydrogen-like model with a calculated band mass of 0.42 free-electron masses binds it by roughly 0.038 eV. No positive state was found to be stable in the gap (though the crossing (+1/−1) lies only 0.42 eV inside the valence band).", "Counting from the valence-band top, the study from r²SCAN's energies, in HSE06's gap of 1.75 eV on r²SCAN's structure, has (0/−1) shallow, about 0.038 eV from the valence-band top by a hydrogen-like model.", "At a charge of −1, it has 2 Ga at 2.04 Å and 2 In at 2.22 Å, where P had 2 Ga at 2.39 Å and 2 In at 2.53 Å.", "The defect's own relaxation in HSE06 gained 0.01 eV at +3, 0.01 eV at +2, 0.01 eV at +1, 0.02 eV at 0 and 0.01 eV at −1.", "The remaining notes are on the crystal's structure and ground state.", "Another structure of this formula, one from Alexandria in space group I-42d, lies 17 meV per atom below the crystal."]}, "run_times": {"this_property": ["Our DFT code, r²SCAN single point (4 atoms, 96 k-points): 8 s on 4 vCPUs (Intel Xeon Platinum 8488C).", "Our DFT code, HSE06 single point with band energies (4 atoms, 245 k-points, bands at 1 k-point): 27 s on 16 vCPUs (AMD EPYC).", "Our DFT code, r²SCAN single point with band energies (4 atoms, 245 k-points, bands at 4 k-points): 6 s on 4 vCPUs (AMD EPYC).", "Our DFT code, r²SCAN DFPT Γ-point phonons, permittivity and Born charges with their ground state (4 atoms, 256 k-points, 864-point k-mesh for the density and further k-points of its own for the field's response): 58 s on 4 vCPUs (Intel Xeon 6975P-C).", "pydefect, finite-size charge corrections, 31 runs: 2 to 3 s each on 4 vCPUs (AMD EPYC), summing to 63 s.", "Its runs, timed or not, include those on the perfect crystal, and the semilocal search for the defect's structures."]}}